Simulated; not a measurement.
{"formula": "Sr3Si2As4", "space_group": "C2/c", "property": "point defect", "of": {"defect": "Sr vacancy", "site": ["Sr", "4e", 0, 0.0582, 0.25]}, "method": {"name": "HSE06 supercell at one k-point, with the atoms held where r²SCAN+rVV10 left them after a search in PBEsol, and corrected for its size", "program": "VASP 6.6.1, with our DFT code for the band gap and the permittivities, and pydefect 0.10.1 for the correction", "known_error": "This sort of defect wasn't checked systematically, but donors' levels deeper than 0.1 eV were 0.3 eV from measured ones on average, and anion vacancies' 0.5 eV."}, "notes": ["Charges from +2 to −2 were calculated, in a supercell of 54 atoms whose images lie 10.5 Å apart. There, at one mean-value k-point, away from Γ, VASP relaxed 13 defect structures with PBEsol, and then, with r²SCAN+rVV10, the best at each charge that the defect held. A relaxation stops, often at its first step in the second functional, once it is predicted to gain under 4 meV more in the first or 8 meV in the second, and that gain is counted. One that runs out of steps may have up to 50 meV left. The size correction (after Kumagai and Oba) uses a static permittivity of 13.2 to 15.1 by axis. Of three sites it is on the one that is lowest at a charge of 0, by 0.11 and 0.14 eV in PBEsol. Its other charges were started only there, and on another site its levels may differ.", "The remaining notes are on the crystal's structure and ground state.", "The gap in r²SCAN+rVV10 is typically 20 to 30% too narrow, by our tests."], "caution": "Some of these results are doubtful; see the notes after them.", "values": {"host_band_gap_eV": 1.49, "stable_charges": null, "transition_levels": [{"charges": "+1/0", "above_valence_band_eV": null, "below_conduction_band_eV": null}, {"charges": "0/-2", "above_valence_band_eV": null, "below_conduction_band_eV": null}]}, "structure": {"cell": {"a": 9.197, "b": 16.824, "c": 7.373, "beta": 122.49}, "sites": [["Sr", "4e", 0, 0.0582, 0.25], ["Sr", "4e", 0, 0.5655, 0.25], ["Sr", "4e", 0, 0.8136, 0.25], ["Si", "8f", 0.1514, 0.3209, 0.3441], ["As", "8f", 0.245, 0.4334, 0.2523], ["As", "8f", 0.2467, 0.1968, 0.2816]], "relaxed_in": "r²SCAN+rVV10", "starting_structure": "a measured one from the Crystallography Open Database"}, "ground_state": {"method": "r²SCAN+rVV10", "program": "our DFT code", "energy_above_hull_meV_per_atom": 0, "magnetic_order": "none"}, "notes_on_the_results": {"notes": ["VASP then ran HSE06 on four of the defect's structures and on the perfect cell, with the atoms held. Those are the states that were stable in r²SCAN or might become so, and the hybrid hasn't tested any other charge. The valence-band top is the perfect cell's highest level, moved by r²SCAN's step from its k-point to the true top, and the gap of 1.5 eV is HSE06's by our DFT code.", "As the Fermi level rises through the gap, the defect's charge seems to go from +1 to 0, then −2. (+1/0) isn't settled, and came out 0.07 eV above the valence-band top and 1.42 eV below the conduction-band bottom. (0/−2) isn't settled: at a charge of −1, its hole might trap itself in so polar a crystal, and no distortion that would trap it was calculated. Whatever that state's energy, the charges 0 and −2 cross 0.40 eV above the valence-band top and 1.10 eV below the conduction-band bottom. The charge of 0 may not be stable at all, since the state at a charge of −1 may lie lower.", "Counting from the valence-band top, the study from r²SCAN+rVV10's energies, in the same gap, has (+1/0) at 0.16 eV; (0/−2) unsettled at 0.30 eV.", "At a charge of 0, its 6 nearest As (at first 3.12 to 3.17 Å away) move by up to 0.1 Å outwards and 0.6 Å inwards, and its 2 nearest Si (at first 3.61 Å away) move about 0.1 Å inwards, and two As have formed a bond of 2.61 Å. At a charge of +1, with one unpaired electron and 56% of the atoms' spin on two As, its 6 nearest As (at first 3.12 to 3.17 Å away) move by up to 0.6 Å inwards, and its 2 nearest Si (at first 3.61 Å away) move about 0.05 Å inwards, and two As have formed a bond of 2.60 Å. At a charge of −2, its 6 nearest As (at first 3.12 to 3.17 Å away) move about 0.05 Å outwards, and its 2 nearest Si (at first 3.61 Å away) move about 0.05 Å inwards.", "The study in r²SCAN has these doubts, which the hybrid hasn't tested. Two or more of the vacancy's holes can bond the anions around it in many ways, and the search began from few of those. In our tests on cations' vacancies a wider one lowered some states by over 1 eV, and changed the stable charges of 25 of 38, mostly by adding a positive one low in the gap. So at the charges that hold that many holes the energy may be too high, and a stable charge or a level may be missing or wrong."]}, "run_times": {"this_property": ["Our DFT code, r²SCAN single point (18 atoms, 3×3×3 k-mesh): 10 s on 4 vCPUs (AMD EPYC).", "Our DFT code, r²SCAN single point (18 atoms, 90 k-points): 10 s on 16 vCPUs (AMD EPYC).", "Our DFT code, r²SCAN single point with band energies (18 atoms, 3×3×3 k-mesh, bands at 66 k-points): 15 s on 16 vCPUs (AMD EPYC).", "Our DFT code, r²SCAN single point with band energies, 2 runs (18 atoms): 11 s (3×3×3 k-mesh, bands at 5 k-points) and 20 s (40 k-points, bands at 4 k-points) on 4 vCPUs (AMD EPYC).", "Our DFT code, HSE06 single point with band energies (18 atoms, 36 k-points, bands at 5 k-points): 3.0 min on 32 vCPUs (AMD EPYC).", "Our DFT code, r²SCAN DFPT Γ-point phonons, permittivity and Born charges with their ground state (18 atoms, 48 k-points, further k-points of its own for the field's response): 3.0 min on 16 vCPUs (AMD EPYC).", "pydefect, finite-size charge corrections, 16 runs: 3 to 5 s each on 4 vCPUs (AMD EPYC), summing to 63 s.", "Its runs, timed or not, include those on the perfect crystal, and the semilocal search for the defect's structures."]}}